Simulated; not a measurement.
{"formula": "Na3EuF6", "space_group": "R-3", "property": "Bader charges", "method": {"name": "r²SCAN, with Bader's analysis of the density", "program": "our DFT code", "known_error": "In our tests on over 100 crystals, our DFT code's and VASP's mean charges of an element differed by 0.01 e in the median, and by about 0.3 e at most, in perchlorates, where our DFT code's match a calculation with all the electrons."}, "notes": ["A Bader charge is not an oxidation state: in a salt it's usually smaller, and in an alloy it also counts how the atoms share the space.", "Our own script averages the atoms' charges, and gives any maximum of the density on a bond between two like atoms of a non-metal or metalloid to those atoms.", "The remaining notes are on the crystal's structure and ground state.", "r²SCAN puts Eu's filled 4f levels too high, which narrows the gap of a compound of divalent Eu or closes it, and its volume can be 5% too small. It also binds trivalent Eu too weakly, by about 0.6 eV for each Eu atom beyond its usual error, in our test against measurement.", "Beside the open 4f shell of trivalent Ce, Eu or Yb, the gap in r²SCAN usually opens at the 4f levels, and was 4 to 8 times too narrow in our tests on five oxides.", "r²SCAN can choose the wrong magnetic order, or give one to a crystal that really has none."], "caution": "The crystal's structure or ground state is in some doubt; see the notes after the results.", "structure": {"cell": {"a": 5.71, "c": 16.254}, "sites": [["Na", "3a", 0, 0, 0], ["Na", "6c", 0, 0, 0.3017], ["Eu", "3b", 0, 0, 0.5], ["F", "18f", 0.0192, 0.3036, 0.5909]], "relaxed_in": "r²SCAN", "starting_structure": "a calculated one, made by putting other elements into a structure from the Materials Project or the Crystallography Open Database and relaxing it with the learned potential PET-OMat"}, "values": {"mean_charges_e": {"Na": 0.9, "Eu": 2.28, "F": -0.83}, "mean_basin_volumes_Å3": {"Na": 8.2, "Eu": 15.8, "F": 18.1}}, "ground_state": {"method": "r²SCAN", "program": "our DFT code", "energy_above_hull_meV_per_atom": 74, "magnetic_order": "ferromagnetic", "kind_of_order_is_decided_in_this_method": false}, "notes_on_the_results": {"notes": ["The basins leave out 2% of the cell, where the density is under 0.001 electrons per bohr³.", "The remaining notes are on the crystal's structure and ground state.", "Its Eu has a moment of about 6 μB, which marks it as trivalent, or nearly so. The real trivalent ion has no moment in its ground state, since its orbital moment, which is left out here, cancels its spin. r²SCAN also puts its one empty majority-spin 4f level at or just above the Fermi level, which closes any real gap or makes it far too narrow.", "The magnetic order is undecided, since the lowest states are too close to rank with confidence.", "A distortion to a lower symmetry strains the crystal by up to 0.7% and shifts atoms by up to 0.02 Å, which is averaged out in the structure that is given."]}, "run_times": {"this_property": ["Our DFT code, r²SCAN single point with Bader charges (10 atoms, 294 k-points, spin-polarised): 92 s on 16 vCPUs (Intel Xeon)."]}}